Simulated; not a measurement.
{"formula": "Na6VBr8", "space_group": "Fm-3m", "property": "orbital make-up of the electronic states", "method": {"name": "r²SCAN+U+rVV10 (U = 1 eV on V), with Löwdin's projections of the states", "program": "our DFT code", "known_error": "In our tests on eleven compounds of Cr to Ni, VASP's U, which acts on other orbitals than our DFT code's, gave the d states 1 to 9 points more of the valence edge, in one made the lowest empty state another band's, and moved the d states' centre up by up to 0.4 eV and the anion's p down by up to 0.6 in the five where those were compared, while another choice of orbitals often changes a share by 10 to 60% of itself."}, "notes": ["Our DFT code projects the states on free atoms' orbitals, made orthogonal by Löwdin's method, and our own script averages over energy, so counts and shares are approximate.", "A shell's centre is the mean energy of the middle 80% of its filled states, over all its element's atoms, and its marks are the means around their 10% and 90% points. Its count includes its share of the bonds, so a formally empty shell has one too.", "Energies are from the valence-band top, and states are counted down to −17 eV. A shell may have gaps between its marks, so its centre is a mean and needn't be a level. Weight in a distant band can pull a mark far out, and the centre too.", "The U lowers the filled states of the shell that it acts on and raises the empty ones, so these figures depend on its size.", "The shares of the highest filled and the lowest empty state are means over any states that are degenerate with them. Those within 0.3 eV can differ, since a flatter band nearby can outweigh that state.", "The rest of the states lies in shells that aren't named, such as most elements' outer s, or in no orbital, as between the atoms. Most metals' empty p shells aren't projected on, so their neighbours' counts and shares take in part of that weight.", "These states are calculated without spin–orbit coupling, which would split Br 4p.", "The remaining notes are on the crystal's structure and ground state.", "In our tests on five chlorides and bromides, the gap in r²SCAN with a U was up to 1.5 eV too narrow.", "r²SCAN+U+rVV10 can choose the wrong magnetic order, or give one to a crystal that really has none."], "caution": "The crystal's structure or ground state is in some doubt; see the notes after the results.", "values": {"filled_shells": {"V 3d": {"electrons_per_atom": 3.6, "centre_eV": -0.62, "lower_mark_eV": -3.2, "upper_mark_eV": 0.0}, "Br 4p": {"electrons_per_atom": 5.7, "centre_eV": -2.62, "lower_mark_eV": -3.7, "upper_mark_eV": -1.9}}, "shares_within_0.3_eV_of_the_valence_band_top_percent": {"V 3d": 87, "Br 4p": 12, "the rest": 1}, "shares_within_0.3_eV_of_the_conduction_band_bottom_percent": {"V 3d": 80, "Br 4p": 13, "the rest": 8}, "shares_of_the_highest_filled_state_percent": {"V 3d": 86, "Br 4p": 14}, "shares_of_the_lowest_empty_state_percent": {"V 3d": 79, "Br 4p": 10, "the rest": 11}, "other_spins_edge_below_the_valence_band_top_eV": 1.63, "other_spins_edge_above_the_conduction_band_bottom_eV": 0.47, "top_and_bottom_have_opposite_spins": false}, "structure": {"cell": {"a": 11.692}, "sites": [["Na", "24d", 0, 0.25, 0.25], ["V", "4a", 0, 0, 0], ["Br", "8c", 0.25, 0.25, 0.25], ["Br", "24e", 0.2301, 0, 0]], "relaxed_in": "r²SCAN+U+rVV10 (U = 1 eV on V)", "starting_structure": "a calculated one, made by putting other elements into a structure from the Materials Project or the Crystallography Open Database and relaxing it with the learned potential PET-OMat"}, "ground_state": {"method": "r²SCAN+U+rVV10", "program": "our DFT code", "energy_above_hull_meV_per_atom": 8, "magnetic_order": "ferromagnetic", "kind_of_order_is_decided_in_this_method": false}, "notes_on_the_results": {"notes": ["The remaining notes are on the crystal's structure and ground state.", "The magnetic order is undecided, since the lowest states are too close to rank with confidence. The spins lie 8.3 Å or more apart and hardly couple, so they would be paramagnetic at all but the lowest temperatures.", "The gap depends on the order: in r²SCAN+U+rVV10 and on the same k-points, another state, with opposed spins and no net moment, has a gap that is 0.08 eV wider."]}, "run_times": {"this_property": ["Our DFT code, r²SCAN+U+rVV10 single point with density of states (15 atoms, 4×4×4 k-mesh, 8×8×8 k-mesh for the density of states, spin-polarised): 25 s on 16 vCPUs (Intel Xeon)."]}}